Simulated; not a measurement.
{"formula": "YAu", "space_group": "Pm-3m", "property": "the formation energy and the cohesive energy", "method": {"name": "the RPA on formation and cohesion, starting from the crystal as relaxed in r²SCAN", "program": "VASP 6.6.1", "as_run": ["VASP calculated the energy by the RPA, with exact exchange, on r²SCAN's orbitals, for the structure that r²SCAN relaxed, and moved no atom."], "by_quantity": ["formation energy, cohesive energy: RPA"], "in_general": "Exact exchange plus correlation in the random-phase approximation (RPA), on r²SCAN's orbitals, for the relaxed crystal, its elements and most free atoms, without vibrations. It takes metals and magnets. In our tests it missed 41 measured formation enthalpies by 0.05 eV per atom on average, and r²SCAN by 0.07. Twelve light insulators' cohesive energies were 0.1 to 0.4 eV per atom below the measurements in Goldzak et al. (2022). VASP gives the exchange and correlation energies. In a second check, our DFT code repeats them for the crystal and most elements, but no free atom. Our own scripts combine and extrapolate runs with several cutoffs, k-meshes, boxes and frozen cores.", "caveats": ["The error is judged from the changes with the k-mesh and from tests against a second program. The cohesive energy's error also has an allowance for the free atoms, which is largest, and partly a guess, for an open d shell. Both errors leave out the RPA's own error.", "The RPA's orbitals, r²SCAN's and not PBEsol's, were chosen here partly because they matched measured energies and volumes slightly better, in tests that may have included this crystal."]}, "notes": ["VASP calculated the energy by the RPA, with exact exchange, on r²SCAN's orbitals, for the structure that r²SCAN relaxed, and moved no atom.", "The error is judged from the changes with the k-mesh and from tests against a second program. The cohesive energy's error also has an allowance for the free atoms, which is largest, and partly a guess, for an open d shell. Both errors leave out the RPA's own error. Between two forms of one formula the elements cancel, which usually leaves an error of 0.01 to 0.025 eV per atom. The calculations went as far as 216 k-points for YAu."], "values": {"formation_energy_by_the_RPA_in_eV_per_atom": -0.86, "cohesive_energy_by_the_RPA_in_eV_per_atom": 4.63}, "structure": {"cell": {"a": 3.585}, "sites": [["Y", "1a", 0, 0, 0], ["Au", "1b", 0.5, 0.5, 0.5]], "relaxed_in": "r²SCAN", "starting_structure": "a measured one from the Crystallography Open Database"}, "notes_on_the_results": {"notes": ["Formation energy by the RPA: −0.86 ± 0.03 eV per atom, from hcp Y (space group P6_3/mmc) and fcc Au (space group Fm-3m), whose energies were found beforehand. Solid Y and Au are as r²SCAN+rVV10 relaxed them.", "r²SCAN itself gives a formation energy of −0.916 eV per atom. From the RPA's forms of the elements, without the false moments that it gives metallic Y, it would give about −0.94.", "Cohesive energy by the RPA: 4.63 ± 0.15 eV per atom, from free atoms, without zero-point motion. For comparison, it gives 4.3 ± 0.3 for hcp Y and 3.29 for fcc Au, in eV per atom.", "r²SCAN itself gives a cohesive energy of 4.69 eV per atom."], "on_the_method": {"uncertainty_of_the_calculation": {"formation energy": "0.03 eV per atom", "cohesive energy": "0.15 eV per atom"}}}, "run_times": {"this_calculation": ["Choice of k-meshes: 1 s on 4 vCPUs (Intel Xeon).", "VASP, r²SCAN ground state (2 atoms, 18×18×18 k-mesh): 81 s on 16 vCPUs (Intel Xeon).", "VASP, RPA@r²SCAN total energy with its ground state (2 atoms, 4×4×4 k-mesh, 460 eV cutoff, all bands, 307 eV response cutoff): 4.7 min on 32 vCPUs (AMD EPYC).", "VASP, RPA@r²SCAN total energy at reduced cutoffs with its ground state, 3 runs (2 atoms, 380 eV cutoff, bands to 173 eV, 118 eV response cutoff): from 74 s (4×4×4 k-mesh) to 3.3 min (6×6×6 k-mesh) on 16 vCPUs, summing to 6.4 min.", "Together these used 4.6 vCPU-hours."]}}